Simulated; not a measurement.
{"material": "amorphous SiO₂/largely crystalline HfO₂ with an oxide layer of 50% Gd and 50% La", "family": "dipole layers between amorphous silica and largely crystalline hafnia", "design": {"dopant": "La", "codopant": "Gd", "share": 50}, "added_cations_1e14_per_cm2": {"Gd": 3.63, "La": 3.63}, "method": "Learned potentials made this structure. NEP89 quenched the two films, and PET-MAD relaxed them, and then, with every mass set to 25 u, melted the middle of the stack at 5000 K, held it at 3200 K for 4.5 ps, cooled it to 1400 K in 9 ps and then to 100 K, and relaxed it. r²SCAN in VASP at 420 eV (PAW, Γ point, dipole correction) then relaxed it for up to 12 steps, towards 0.12 eV/Å. Atoms tagged 0 stayed where the potentials put them, and those tagged 2 moved as one body. A threshold shift is the vacuum step of a blank, which is the same stack with a layer of HfO₂, less this stack's. The learned potential is poor for open 4f shells, so it melted Y in place of Gd, and only the DFT relaxation tells the two apart. There Gd is trivalent, with its 4f electrons held in the core, so their levels are left out of the gap. Our DFT code has no PAW file of Eu, Gd or Yb with 4f in the core, so VASP calculated these cells. The undoped ones are our DFT code's.", "check_against_measurements": "This method missed its check: for six elements, differences between mean shifts were 0.32 V off, where 0.25 was allowed and predicting no change gives 0.44. That supports a large change's direction, and not its size. The other quantities are unchecked. Measured with Gd alone, in other stacks: about −0.35 V from a cap of unknown dose, though +0.11 V without the gate's silicon overlayer (Caraveo-Frescas et al., Applied Physics Letters, 2012).", "limits": "There is no silicon channel, gate metal or fixed charge, and the layer was put at the interface by hand. The potentials have no explicit long-range electrostatics. PET-MAD's energies favour large dipoles more than r²SCAN's do, so it probably exaggerates differences between layers. The slab's free faces can set its gap. The melt's height is fixed by an assumed volume for each oxide, which the added thickness mostly repeats.", "note": "This is one small glass. Its step scatters from glass to glass by 0.6 to 1.2 V, depending on the layer, so only the mean of many is a prediction. A state's shares are of its weight inside VASP's PAW spheres, and another division would give other shares.", "zero_of_the_shifts": "The blank only adds HfO₂ to HfO₂, which should shift nothing, yet its vacuum step lies 0.26 ± 0.05 V from that of the stack with no layer, for an unknown cause. So the zero of these shifts is unsure by about that much, and those from the blank were mostly more negative than the measured ones.", "threshold_shift_of_all_cells_V": {"mean": -0.617, "standard_error": 0.077, "cells": 128, "mean_from_the_stack_with_no_layer": -0.352}, "r2SCAN": {"vacuum_step_hafnia_less_silica_eV": -0.625, "slab_gap_eV": 3.92, "highest_filled_state_shares": {"O": 0.94, "Si": 0.0, "Hf": 0.05, "La": 0.01, "Gd": 0.0}, "lowest_empty_state_shares": {"O": 0.18, "Si": 0.0, "Hf": 0.38, "La": 0.42, "Gd": 0.03}, "threshold_shift_V": -0.666, "largest_force_left_eV_per_angstrom": 0.221, "dopants": {"Gd": {"effective_coordination_number": 4.91, "oxygen_bond_angstrom": 2.286, "share_of_its_oxygens_on_Si": 0.37, "share_of_its_oxygens_on_Hf": 0.58}, "La": {"effective_coordination_number": 4.0, "oxygen_bond_angstrom": 2.344, "share_of_its_oxygens_on_Si": 0.11, "share_of_its_oxygens_on_Hf": 0.89}}, "Si_O_Si_bridges": 43, "oxygens_on_one_Si": 10, "O_O_bonds": 0}, "structure_from_the_learned_potentials": {"cell_angstrom": [10.5, 10.5, 30.0], "elements": "O Si O Si O O O Si Si Si Si O O O O O O O Si O O O O O O O O Si Si O O O Si Si Si Si O O O O O Si O Si Si O O Si O O O Si Si Si O O Si O O O O O O O O O O Si Si O O Si O O O Hf Hf O O O O Hf Hf O O Hf O O O Hf Hf O Hf O O O O O O Hf Hf Hf O Hf Hf O O O O O O O O O Hf Hf Hf O O O O Hf Hf O O O Hf O O Hf O Hf Hf O Hf O O O O Hf O O O O La La O La O O O Gd Gd O Gd La O O Gd O O O O O", "tags": "00011100100010000111001100100010110000110000111000011111110011111011111012211122112222122111112111222211121111111112222122222211112121212212222211111111111111111111", "positions_angstrom": [[5.39, 8.342, 6.07], [2.246, 3.444, 6.154], [2.34, 6.485, 8.138], [2.193, 8.992, 11.788], [9.187, 4.956, 10.916], [2.751, 2.64, 16.45], [1.194, 2.421, 5.436], [0.856, 8.887, 6.652], [8.183, 3.853, 10.081], [4.861, 2.137, 6.768], [2.404, 6.354, 6.509], [0.125, 1.775, 7.761], [9.906, 10.252, 10.44], [1.341, 10.381, 6.215], [5.27, 7.155, 8.385], [6.27, 3.005, 6.78], [5.158, 4.375, 8.629], [3.335, 3.864, 10.418], [1.833, 1.418, 11.557], [7.44, 5.71, 14.573], [3.773, 2.955, 5.861], [7.704, 4.504, 8.664], [7.292, 1.895, 12.494], [3.938, 6.167, 11.225], [3.962, 6.274, 6.14], [1.108, 8.76, 8.25], [2.16, 8.015, 10.5], [6.443, 4.4, 7.633], [5.823, 9.786, 6.684], [7.312, 9.922, 6.095], [7.445, 10.481, 10.677], [1.628, 7.661, 5.914], [4.574, 7.492, 11.878], [6.158, 2.958, 11.927], [0.986, 2.712, 8.741], [5.941, 8.342, 9.241], [6.418, 5.698, 6.641], [5.719, 9.681, 8.312], [2.515, 10.465, 11.313], [8.72, 10.11, 12.94], [4.353, 1.982, 8.319], [0.433, 1.247, 6.258], [5.031, 0.62, 6.21], [8.786, 10.09, 6.647], [10.38, 10.391, 13.04], [5.175, 8.416, 10.686], [3.393, 8.351, 12.657], [1.553, 7.498, 9.151], [9.752, 8.802, 6.384], [9.444, 0.815, 5.796], [1.853, 4.984, 5.819], [2.954, 4.945, 11.624], [0.14, 5.222, 10.277], [7.097, 7.045, 13.692], [0.686, 9.023, 12.488], [0.405, 1.246, 12.39], [7.307, 0.306, 12.273], [5.359, 2.319, 10.636], [0.121, 3.906, 9.388], [8.699, 10.322, 8.263], [7.476, 7.953, 9.492], [7.024, 4.082, 11.164], [7.004, 8.223, 14.86], [0.113, 6.734, 9.598], [1.533, 1.929, 10.037], [2.088, 3.343, 7.753], [1.348, 5.299, 11.297], [8.723, 0.571, 9.729], [4.506, 3.142, 9.51], [8.582, 2.236, 9.843], [2.803, 4.864, 13.218], [5.295, 6.881, 6.784], [2.748, 7.078, 16.845], [7.801, 0.505, 24.56], [7.473, 9.256, 22.746], [4.952, 2.853, 17.158], [8.912, 9.097, 15.203], [5.3, 7.983, 18.172], [10.242, 0.51, 24.509], [4.944, 9.262, 22.55], [7.49, 9.266, 18.996], [7.625, 5.729, 20.345], [1.11, 4.005, 23.035], [2.55, 4.004, 24.562], [4.991, 7.51, 24.508], [8.946, 5.756, 24.135], [6.391, 4.057, 20.849], [7.801, 4.005, 24.564], [2.223, 2.255, 22.747], [6.364, 2.121, 19.972], [5.678, 8.961, 19.988], [6.303, 7.298, 20.876], [5.654, 10.41, 15.022], [6.086, 0.4, 20.843], [2.551, 0.504, 24.561], [0.503, 2.824, 18.563], [9.201, 4.364, 20.008], [9.236, 1.765, 16.947], [7.473, 2.257, 22.748], [3.695, 5.755, 24.136], [3.696, 9.254, 24.135], [6.36, 4.007, 23.036], [4.297, 4.654, 16.492], [0.424, 5.827, 20.239], [8.044, 0.435, 17.828], [2.223, 9.256, 22.747], [4.551, 2.876, 19.201], [2.353, 5.396, 19.298], [8.399, 1.802, 19.577], [9.309, 9.323, 17.09], [10.431, 4.53, 16.045], [3.654, 9.137, 19.748], [6.205, 1.259, 18.114], [1.114, 3.945, 20.984], [10.307, 2.418, 20.344], [1.11, 0.506, 23.036], [8.947, 2.256, 24.137], [10.242, 4.011, 24.506], [10.196, 2.263, 22.551], [10.493, 10.363, 14.656], [7.801, 7.505, 24.561], [1.111, 7.506, 23.033], [8.946, 9.255, 24.136], [2.55, 7.504, 24.559], [10.195, 9.265, 22.55], [10.194, 5.764, 22.55], [3.484, 8.675, 17.577], [10.236, 9.326, 19.49], [7.387, 0.006, 15.92], [9.148, 7.952, 18.684], [2.223, 5.754, 22.747], [1.571, 9.46, 20.115], [6.36, 7.506, 23.035], [9.818, 7.388, 15.113], [6.36, 0.505, 23.035], [5.653, 7.038, 12.977], [7.473, 5.755, 22.749], [10.242, 7.511, 24.506], [0.015, 6.355, 18.345], [3.696, 2.255, 24.137], [4.945, 2.261, 22.553], [4.991, 4.01, 24.508], [4.992, 0.507, 24.507], [4.944, 5.764, 22.552], [3.636, 4.351, 20.701], [1.023, 1.2, 16.834], [5.144, 1.779, 15.406], [9.783, 5.499, 14.121], [7.667, 6.263, 18.428], [1.062, 0.783, 20.841], [1.314, 7.536, 20.9], [9.015, 8.255, 10.796], [9.051, 3.863, 17.645], [2.741, 2.189, 12.583], [1.933, 5.158, 17.184], [6.032, 6.133, 16.679], [9.13, 7.002, 20.513], [6.73, 3.878, 17.355], [3.599, 3.172, 14.25], [8.329, 7.292, 12.661], [6.066, 10.18, 13.057], [5.311, 3.556, 13.088], [4.175, 9.593, 15.971], [1.907, 9.917, 18.097]]}, "structure_after_r2SCAN": {"cell_angstrom": [10.5, 10.5, 30.0], "elements": "O Si O Si O O O Si Si Si Si O O O O O O O Si O O O O O O O O Si Si O O O Si Si Si Si O O O O O Si O Si Si O O Si O O O Si Si Si O O Si O O O O O O O O O O Si Si O O Si O O O Hf Hf O O O O Hf Hf O O Hf O O O Hf Hf O Hf O O O O O O Hf Hf Hf O Hf Hf O O O O O O O O O Hf Hf Hf O O O O Hf Hf O O O Hf O O Hf O Hf Hf O Hf O O O O Hf O O O O La La O La O O O Gd Gd O Gd La O O Gd O O O O O", "tags": "00011100100010000111001100100010110000110000111000011111110011111011111012211122112222122111112111222211121111111112222122222211112121212212222211111111111111111111", "positions_angstrom": [[5.39, 8.342, 6.07], [2.246, 3.444, 6.154], [2.34, 6.485, 8.138], [2.255, 8.95, 11.748], [9.204, 4.947, 10.913], [2.894, 2.384, 16.401], [1.194, 2.421, 5.436], [0.856, 8.887, 6.652], [8.195, 3.863, 10.075], [4.861, 2.137, 6.768], [2.404, 6.354, 6.509], [0.125, 1.775, 7.761], [9.975, 10.35, 10.412], [1.341, 10.381, 6.215], [5.27, 7.155, 8.385], [6.27, 3.005, 6.78], [5.158, 4.375, 8.629], [3.329, 3.859, 10.409], [1.936, 1.358, 11.487], [7.586, 5.581, 14.417], [3.773, 2.955, 5.861], [7.704, 4.504, 8.664], [7.337, 1.855, 12.443], [3.956, 6.102, 11.332], [3.962, 6.274, 6.14], [1.108, 8.76, 8.25], [2.212, 7.937, 10.491], [6.443, 4.4, 7.633], [5.823, 9.786, 6.684], [7.312, 9.922, 6.095], [7.501, 10.458, 10.644], [1.628, 7.661, 5.914], [4.627, 7.449, 11.899], [6.207, 2.944, 11.926], [0.986, 2.712, 8.741], [5.941, 8.342, 9.241], [6.418, 5.698, 6.641], [5.719, 9.681, 8.312], [2.567, 10.395, 11.185], [8.814, 10.115, 12.89], [4.353, 1.982, 8.319], [0.433, 1.247, 6.258], [5.031, 0.62, 6.21], [8.786, 10.09, 6.647], [10.465, 10.372, 12.99], [5.178, 8.371, 10.68], [3.443, 8.333, 12.651], [1.553, 7.498, 9.151], [9.752, 8.802, 6.384], [9.444, 0.815, 5.796], [1.853, 4.984, 5.819], [2.951, 4.882, 11.665], [0.156, 5.215, 10.282], [7.227, 6.941, 13.597], [0.742, 9.009, 12.404], [0.541, 1.232, 12.388], [7.382, 0.264, 12.245], [5.379, 2.334, 10.638], [0.121, 3.906, 9.388], [8.699, 10.322, 8.263], [7.48, 7.954, 9.439], [7.045, 4.085, 11.16], [7.171, 8.092, 14.793], [0.129, 6.716, 9.585], [1.574, 1.924, 10.007], [2.088, 3.343, 7.753], [1.351, 5.28, 11.319], [8.754, 0.607, 9.709], [4.511, 3.14, 9.515], [8.59, 2.257, 9.815], [2.744, 4.677, 13.242], [5.295, 6.881, 6.784], [3.072, 6.701, 16.801], [8.084, 0.054, 24.418], [7.756, 8.804, 22.604], [5.263, 2.51, 17.071], [9.103, 8.897, 15.11], [5.606, 7.65, 18.036], [10.525, 0.059, 24.367], [5.227, 8.811, 22.408], [7.796, 8.847, 18.959], [7.902, 5.308, 20.252], [1.394, 3.554, 22.893], [2.833, 3.553, 24.42], [5.274, 7.059, 24.366], [9.23, 5.304, 23.993], [6.687, 3.637, 20.728], [8.084, 3.554, 24.422], [2.507, 1.804, 22.606], [6.612, 1.701, 19.913], [5.962, 8.542, 19.9], [6.58, 6.864, 20.75], [5.886, 10.081, 15.003], [6.354, -0.044, 20.734], [2.834, 0.053, 24.419], [0.75, 2.459, 18.48], [9.458, 3.938, 19.952], [9.508, 1.355, 16.957], [7.756, 1.806, 22.606], [3.978, 5.304, 23.994], [3.979, 8.803, 23.993], [6.644, 3.556, 22.895], [4.577, 4.276, 16.313], [0.675, 5.383, 20.119], [8.294, 0.048, 17.798], [2.506, 8.804, 22.605], [4.853, 2.538, 19.088], [2.58, 4.954, 19.192], [8.64, 1.366, 19.544], [9.48, 8.928, 16.993], [10.644, 4.201, 15.867], [3.934, 8.659, 19.666], [6.465, 0.894, 18.056], [1.368, 3.504, 20.87], [10.556, 2.001, 20.246], [1.393, 0.054, 22.894], [9.23, 1.805, 23.995], [10.525, 3.56, 24.364], [10.479, 1.812, 22.409], [10.621, 10.244, 14.6], [8.085, 7.054, 24.419], [1.394, 7.055, 22.891], [9.229, 8.804, 23.994], [2.834, 7.053, 24.418], [10.478, 8.814, 22.408], [10.478, 5.313, 22.408], [3.768, 8.322, 17.499], [10.59, 8.798, 19.307], [7.616, -0.215, 15.885], [9.389, 7.518, 18.56], [2.506, 5.303, 22.605], [1.865, 9.01, 20.028], [6.644, 7.054, 22.894], [10.038, 7.224, 14.902], [6.643, 0.054, 22.893], [5.736, 7.001, 12.965], [7.757, 5.304, 22.607], [10.525, 7.06, 24.364], [0.219, 5.836, 18.212], [3.979, 1.804, 23.995], [5.229, 1.81, 22.411], [5.274, 3.558, 24.366], [5.275, 0.056, 24.366], [5.228, 5.313, 22.41], [3.905, 3.972, 20.596], [1.291, 0.826, 16.79], [5.317, 1.442, 15.34], [10.014, 5.279, 14.021], [7.919, 5.812, 18.32], [1.299, 0.334, 20.706], [1.59, 7.072, 20.78], [9.068, 8.294, 10.726], [9.315, 3.549, 17.561], [2.928, 2.072, 12.471], [2.188, 4.749, 17.05], [6.25, 5.8, 16.559], [9.402, 6.578, 20.378], [6.987, 3.503, 17.195], [3.74, 2.967, 14.248], [8.397, 7.296, 12.544], [6.18, 10.071, 13.018], [5.438, 3.573, 13.13], [4.374, 9.287, 15.895], [2.23, 9.57, 18.046]]}, "run_times": ["melt and quench of 2 cells with the learned potential PET-MAD, 64 runs (164 atoms): 2,233 to 5,214 s each on 4 vCPUs (AMD EPYC, Intel Xeon).", "r²SCAN relaxation in VASP, 128 runs (164 atoms): 1,324 to 6,794 s each on 16 vCPUs (AMD EPYC, Intel Xeon).", "HSE06 single point in VASP, 4 runs (164 atoms): 1,535 to 2,508 s each on 16 vCPUs (AMD EPYC)."]}